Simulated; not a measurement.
{"formula": "Pd3Pt2Zn2", "space_group": "C2/m", "property": "orbital make-up of the electronic states", "method": {"name": "r²SCAN, with Löwdin's projections of the states", "program": "our DFT code", "known_error": "In our tests on 61 crystals, our DFT code and VASP agreed within 0.05 eV on a centre and 1 point on a share nine times in ten, but another choice of orbitals often changes a share by 10 to 60% of itself, and typically moves a centre by 0.1 eV, or by 0.3 for an early metal's d and 0.7 for a metal's p."}, "notes": ["Our DFT code projects the states on free atoms' orbitals, made orthogonal by Löwdin's method, and our own script averages over energy, so counts and shares are approximate.", "A shell's centre is the mean energy of the middle 80% of its filled states, over all its element's atoms, and its marks are the means around their 10% and 90% points. Its count includes its share of the bonds, so a formally empty shell has one too.", "In our tests against measurement (in arXiv:1505.05245 and arXiv:2007.11150), r²SCAN put the d states of Zn and Cd 1.6 to 3.2 eV too high.", "Energies are from the Fermi level, and states are counted down to −12 eV, or −17 for Zn 3d. A shell may have gaps between its marks, so its centre is a mean and needn't be a level. Weight in a distant band can pull a mark far out, and the centre too.", "Densities of states are of both spins, and are converged to about 5%, except beside narrow peaks and in dips. Those at the Fermi level are averaged over about 0.1 eV, so beside a steep edge they take in its tail.", "The rest of the states lies in shells that aren't named, such as most elements' outer s, or in no orbital, as between the atoms. Most metals' empty p shells aren't projected on, so their neighbours' counts and shares take in part of that weight.", "These states are calculated without spin–orbit coupling, which would split Pt 5d."], "values": {"filled_shells": {"Pd 4d": {"electrons_per_atom": 9.4, "centre_eV": -2.61, "lower_mark_eV": -4.8, "upper_mark_eV": -0.7}, "Pt 5d": {"electrons_per_atom": 9.2, "centre_eV": -2.93, "lower_mark_eV": -5.3, "upper_mark_eV": -0.7}, "Zn 3d": {"electrons_per_atom": 10.0, "centre_eV": -7.17, "lower_mark_eV": -7.5, "upper_mark_eV": -6.2}}, "states_at_the_fermi_level_per_eV_per_atom": 0.54, "mean_states_per_eV_per_atom_in_ranges_from_the_fermi_level": {"−1.5 to 0 eV": 1.23, "−0.3 to 0 eV": 0.79, "0 to 0.3 eV": 0.36, "0 to 1.5 eV": 0.33}, "shares_at_the_fermi_level_percent": {"Pd 4d": 52, "Pt 5d": 31, "the rest": 17}, "states_at_the_fermi_level_per_eV_per_atom_of_its_element": {"Pd 4d": 0.66, "Pt 5d": 0.58, "Zn 3d": 0.008}}, "structure": {"cell": {"a": 8.829, "b": 3.937, "c": 5.886, "beta": 95.2}, "sites": [["Pd", "2a", 0, 0, 0], ["Pd", "4i", 0.2907, 0, 0.8459], ["Pt", "4i", 0.4154, 0, 0.2996], ["Zn", "4i", 0.1357, 0, 0.4179]], "relaxed_in": "r²SCAN", "starting_structure": "a calculated one from the Alexandria database"}, "ground_state": {"method": "r²SCAN", "program": "our DFT code", "energy_above_hull_meV_per_atom": 49, "magnetic_order": "none"}, "notes_on_the_results": {"notes": ["Within 1.5 eV of the Fermi level the density of states, per eV and atom and averaged over about 0.1 eV, is highest (1.52) at −0.95 eV. Within 1.5 eV of the Fermi level it is lowest (0.29) at +1.45 eV."]}, "run_times": {"this_property": ["Our DFT code, r²SCAN single point with density of states (7 atoms, 600 k-points, 3,564-point k-mesh for the density of states): 22 s on 16 vCPUs (AMD EPYC)."]}}